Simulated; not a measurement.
{"formula": "Rb5UO6", "space_group": "C2/m", "property": "refractive index and optical absorption", "method": {"name": "r²SCAN by independent particles, moved to HSE06's gap, without excitons, local fields, phonons or spin–orbit coupling", "program": "dft", "known_error": "We have no test on magnets, and in our tests on 54 other crystals with direct gaps over 1.2 eV, it missed the refractive index measured below the gap by 3% on average."}, "notes": ["Spin–orbit coupling, which is left out, may change the gap and this spectrum.", "The onsets share the error of HSE06's gap. We have no test on such magnets, and in our tests on 44 magnetic insulators of 3d metals HSE06 missed the measured gap by 0.7 eV on average.", "The remaining notes are on the crystal's structure and ground state.", "The ground state's two gaps alone don't show whether spin–orbit coupling has inverted the bands.", "By the formula's charges, its anions' p bands have holes, which r²SCAN tends to spread too far. A real crystal would probably trap those, on single anions or between two, and so have a wider gap.", "r²SCAN can choose the wrong magnetic order, or give one to a crystal that really has none."], "caution": "Some of these results are doubtful; see the notes after them.", "values": {"refractive_index_at_long_wavelengths": 2.06, "electronic_permittivity": 4.25, "refractive_index_at_589_nm": 1.95, "refractive_index_at_589_nm_by_polarisation": {"along b": 1.78, "along a": 1.8, "perpendicular to the ab plane": 2.27}, "birefringence_at_long_wavelengths": 0.064, "birefringence_at_589_nm": 0.488, "abbe_number": null, "onset_of_direct_absorption_at_1_per_μm_eV": 1.03, "onset_above_band_gap_eV": 0.01, "onset_of_direct_absorption_at_10_per_μm_eV": 1.27, "direct_absorption_at_589_nm_per_μm": 0.017, "efficiency_of_an_ideal_solar_cell_0.5_μm_thick_by_direct_absorption_percent": 20.2}, "structure": {"cell": {"a": 6.788, "b": 11.608, "c": 6.719, "beta": 109.93}, "sites": [["Rb", "2a", 0, 0, 0], ["Rb", "4g", 0, 0.3302, 0], ["Rb", "4h", 0, 0.1658, 0.5], ["U", "2d", 0, 0.5, 0.5], ["O", "4i", 0.3236, 0, 0.6968], ["O", "8j", 0.1886, 0.3764, 0.6974]], "relaxed_in": "r²SCAN", "starting_structure": "a calculated one from the Alexandria database"}, "ground_state": {"method": "r²SCAN", "program": "dft", "energy_above_hull_meV_per_atom": 39, "magnetic_order": "antiferromagnetic", "kind_of_order_is_decided_in_this_method": false}, "notes_on_the_results": {"notes": ["Every transition is moved up by 0.77 eV, which makes the least direct gap 1.03 eV, as in HSE06. That is also its band gap, to within 0.02 eV.", "The transition across r²SCAN's least direct gap is forbidden or nearly so: its Kane energy 2|p|²/m is under 0.01 eV. No transition at that point up to 3.0 eV higher has a mean Kane energy of 1 eV.", "Light of 589 nm lies above the direct gap, so the index there is the real part of a complex one, which we haven't tested and which can change fast with the wavelength. The mean index rises by 0.0063 from 656 to 486 nm, for an Abbe number of 152.6, which doesn't count, since the crystal absorbs at or near those wavelengths.", "The mean indices, the absorption, its onsets and the efficiency are from n and k averaged over the three principal polarisations, whose permittivities are the eigenvalues of the complex tensor. The electronic permittivity is the mean of those eigenvalues in the static limit, and so needn't be the mean index squared. At 589 nm the three polarisations have indices of 1.78, 1.80 and 2.27, and coefficients 4πk/λ of 0.04, under 0.01 and 0.01 per μm. Where the polarisations differ much, a real film or powder can be far from their mean, depending on its grains' size and orientation.", "Sunlight (AM1.5G) offers 47.1 mA/cm² above the band gap of 1.02 eV, of which a film 500 nm thick on a mirror, with no reflection at its front, absorbs 30.5. With only the radiative loss of a perfect absorber with that gap, a film's efficiency would be 20.2%. That is as uncertain as the absorption near the edge.", "At photon energies where a polarisation has a negative ε₁ and an ε₂ under 0.05, it reflects light and hardly absorbs it, so its k counts as zero in the absorption, the onsets and the efficiency.", "The shift exceeds the gap that it corrects, so the strength of the absorption near the edge is uncertain. Where that absorption is strong, the index is uncertain too, even at long wavelengths. In a magnet one shift for all transitions is crude, and those within an ion's own shell, which colour many such crystals, are missing. With uranium, spin–orbit coupling could lower the edge by anything from almost nothing to about 1.2 eV, and no value from this spectrum is corrected for that. If p, d or f levels of uranium form a band edge, spin–orbit coupling mixes them, which can brighten a weak or forbidden transition, though not one that parity forbids. r²SCAN misplaces the f levels of uranium, so the transitions from or to them are unreliable.", "The remaining notes are on the crystal's structure and ground state.", "The magnetic order is undecided, since the lowest states are too close to rank with confidence. Each spin is spread over several atoms or lies between them. The spin density's absolute value adds up to 1.21 μB per formula unit, and the moments within atomic spheres, without their signs, to 0.87. The state that counts as parallel spins has a net moment of 1.00 μB per formula unit."]}, "run_times": {"this_property": ["HSE06 single point with band energies (24 atoms, 18 k-points, bands at 5 k-points, spin-polarised): 14 min on 16 vCPUs (Intel Xeon).", "r²SCAN single point with independent-particle optics (24 atoms, 96 k-points, 119 empty bands, k·p interpolation between the k-points, spin-polarised): 19 min on 16 vCPUs (Intel Xeon).", "r²SCAN single point with independent-particle optics (24 atoms, 96 k-points, 1 k-point for the optics, 54 empty bands, spin-polarised): 4.6 min on 4 vCPUs (Intel Xeon).", "Together these used 9.0 vCPU-hours."]}}